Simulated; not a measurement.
{"formula": "BaRhF5", "space_group": "P2_12_12_1", "property": "spin–orbit splittings at the band edges", "method": {"name": "r²SCAN with spin–orbit coupling", "program": "dft", "known_error": "In our tests on 11 semiconductors with no atom heavier than tellurium, r²SCAN's split-off energies were typically 5% under the measured ones (in Carrier and Wei, arXiv:cond-mat/0403409), while its gaps are usually too narrow, and its spin splittings have had only one test against measurement (Sakano et al., arXiv:1205.3005)."}, "notes": ["The bands, and so the gap, were made self-consistent with spin–orbit coupling, with no atom moved.", "Coordinates of k are in the reciprocal axes of the conventional cell.", "The remaining notes are on the crystal's structure and ground state.", "In our tests on compounds of Rh, Ir, Pd, Pt or Au with oxygen or a halogen, the gap in r²SCAN was typically 30 to 50% narrower than HSE06's, which may itself be too wide."], "structure": {"cell": {"a": 4.896, "b": 5.75, "c": 14.093}, "sites": [["Ba", "4a", 0.224, 0.1652, 0.1579], ["Rh", "4a", 0.1703, 0.1502, 0.4161], ["F", "4a", 0.003, 0.3893, 0.5011], ["F", "4a", 0.0197, 0.8918, 0.4906], ["F", "4a", 0.1476, 0.6632, 0.1672], ["F", "4a", 0.1871, 0.0811, 0.8262], ["F", "4a", 0.1964, 0.5934, 0.8333]], "relaxed_in": "r²SCAN", "starting_structure": "a guess, made by putting other elements into another crystal's structure, and relaxing or resizing it with learned potentials"}, "values": {"r²SCAN_gap_without_the_coupling_eV": 2.2, "r²SCAN_gap_with_the_coupling_eV": 2.12, "valence_top_at": "near k = (0.17, 0.42, 0)", "conduction_bottom_at": "Γ", "valence_spin_splitting_meV": 68, "conduction_spin_splitting_meV": 0, "conduction_spin_splitting_coefficient_α_eV_Å": "under 0.05"}, "ground_state": {"method": "r²SCAN", "program": "dft", "energy_above_hull_meV_per_atom": 0, "magnetic_order": "none"}, "notes_on_the_results": {"notes": ["Without the coupling, neither edge is a threefold level that lies clear of the other bands, so no split-off energy is given.", "Spins at the valence edge: the next level's spin isn't opposed to the edge's. The edge and the nearest level with an opposed spin lie 68 meV apart. The edge is a valley away from the k-points at which time reversal makes them meet, so it has no linear coefficient. Of such points the band comes nearest to the edge at the zone-boundary point k = (0, 0.5, 0), 18 meV lower, near which its branches part by 2αk, with α of 0.08 eV Å along [0 1 0] and next to nothing across it.", "Spins at the conduction edge: the band's two branches lie within 1 meV of each other. Near Γ they have no splitting that is linear in k, or one with a coefficient under 0.05 eV Å. The fit gives about 0.037, which is too small to be resolved here."]}, "run_times": {"this_property": ["r²SCAN+SOC single point with band energies (28 atoms, 24 k-points, with a search for the band edges over many further k-points): 2.0 min on 16 vCPUs (AMD EPYC)."]}}